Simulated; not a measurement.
{"formula": "NiWO4", "space_group": "P2/c", "property": "dielectric response", "method": {"name": "PBEsol+U (U = 6.2 eV on Ni and 6.2 eV on W) perturbation theory, at 0 K, in its magnetic order", "program": "dft", "known_error": "In our tests of PBEsol on magnetic insulators, nearly all with a U, the electronic permittivity was typically 17% above the measured one (17 crystals, whose mean errors ran from 5 to 40%), and the static one typically 15% off, mostly too high, and at worst by about 43% (19, many measured at room temperature)."}, "notes": ["The indices and the reflectance, at normal incidence, hold well below the gap and above the vibrations, and the polarisability is by Clausius and Mossotti's relation. A single permittivity is a mean over directions, and the single index and the reflectance follow from the mean electronic permittivity. The principal indices are listed lowest first, and the birefringence is their spread.", "Tensors have x along a and y in the plane of a and b, and a Born tensor is that of the atom at its site's listed position, with a row for each direction of the field. An element's sites are numbered in the structure's order.", "The listed frequencies are harmonic, at Γ and transverse, with each degenerate set given once. Stability away from Γ wasn't calculated.", "The values leave out spin–orbit coupling.", "The remaining notes are on the crystal's structure and ground state.", "In our tests on oxides of divalent Mn or Ni, the gap in r²SCAN with a U was mostly too narrow, by up to 1.8 eV.", "r²SCAN+U can choose the wrong magnetic order, or give one to a crystal that really has none."], "values": {"static_permittivity": 15.3, "electronic_permittivity": 5.44, "ionic_permittivity": 9.83, "refractive_index": 2.33, "principal_refractive_indices": [2.282, 2.285, 2.427], "birefringence": 0.145, "reflectance_below_the_gap": 0.16, "electronic_polarisability_Å3_per_formula_unit": 9.17, "static_permittivity_tensor": [[12.7, 0, 1.6], [0, 12.7, 0], [1.6, 0, 20.4]], "electronic_permittivity_tensor": [[5.29, 0, 0.2], [0, 5.21, 0], [0.2, 0, 5.83]], "born_charges_e": [{"site": "Ni", "mean": 2.64, "tensor": [[3.08, 0, 0.03], [0, 2.51, 0], [0.05, 0, 2.34]]}, {"site": "W", "mean": 6.54, "tensor": [[5.44, 0, 0.43], [0, 6.27, 0], [0.36, 0, 7.91]]}, {"site": "O1", "mean": -2.21, "tensor": [[-2.44, -1.33, -0.9], [-1.39, -2.34, -0.66], [-0.96, -0.52, -1.85]]}, {"site": "O2", "mean": -2.38, "tensor": [[-1.82, -0.45, 0.68], [-0.42, -2.05, -0.69], [0.76, -0.97, -3.28]]}], "infrared_active_frequencies_cm-1": [180, 214, 223, 261, 268, 311, 322, 343, 439, 455, 510, 542, 658, 730, 845], "permittivity_that_each_adds": [0.25, 0.83, 0.29, 1.66, 1.1, 1.46, 0.84, 0.4, 0.18, 0.18, 0.3, 1.2, 0.38, 0.68, 0.08], "other_optical_frequencies_cm-1": [101, 148, 173, 199, 209, 228, 289, 302, 318, 365, 381, 408, 504, 545, 655, 686, 760, 880], "highest_polar_longitudinal_frequency_cm-1": 885}, "measured": ["The measured highest Raman-active phonon that isn't an LO mode is 892 cm⁻¹, at room temperature, by Raman scattering, on a single crystal (Prosnikov et al., arXiv:1705.11137, 2017).", "The measured static permittivity is 12.4, at 95.2% of full density, by microwave resonance, on a polycrystal (Ramarao and Murthy, Dalton Transactions, 2015).", "A measured frequency includes anharmonicity, which a harmonic one leaves out, and a mode that the measurement doesn't see can lie higher.", "A static permittivity can change greatly with temperature where a phonon is soft.", "Measured: highest zone-centre phonon 887 cm⁻¹ (powder, Raman scattering).", "Measured: highest zone-centre phonon 890 cm⁻¹ (wolframite, monoclinic P2/c, powder, Raman spectroscopy).", "Measured: highest zone-centre phonon 892 cm⁻¹ (monoclinic wolframite, single crystal, 300 K, polarized Raman scattering).", "Measured: static permittivity 13.6 (298 K, eps22, at 5-500 kHz).", "Measured: static permittivity 19.7 (298 K, eps33, at 5-500 kHz)."], "structure": {"cell": {"a": 4.611, "b": 5.674, "c": 4.918, "beta": 89.97}, "sites": [["Ni", "2e", 0, 0.1581, 0.25], ["W", "2f", 0.5, 0.6799, 0.25], ["O", "4g", 0.2421, 0.1227, 0.5967], ["O", "4g", 0.2809, 0.392, 0.068]], "relaxed_in": "r²SCAN+U (U = 2.4 eV on Ni and 3 eV on W)", "starting_structure": "a measured one from the Crystallography Open Database"}, "ground_state": {"method": "r²SCAN+U", "program": "dft", "energy_above_hull_meV_per_atom": 0, "magnetic_order": "antiferromagnetic"}, "notes_on_the_results": {"notes": ["Perturbation theory here doesn't take r²SCAN+U with spin, so the crystal was relaxed again in PBEsol+U, with a U of 6.2 eV on Ni and 6.2 eV on W. These results are for that crystal, and the structure that is given is the one from which it began. The new cell is the same size, and its gap on the k-mesh is 3.08 eV.", "Of the 9.83 that the ions add to the mean permittivity, 1.66 comes from the vibration at 261 cm⁻¹ (kinetic energy 57% O, 30% Ni and 12% W), 1.46 from that at 311 cm⁻¹ (68% O and 30% Ni) and 1.20 from that at 542 cm⁻¹ (89% O and 11% W). The lowest vibration that adds 0.1 or more is at 180 cm⁻¹ (50% Ni, 27% O and 23% W), and adds 0.25. The polar vibrations' mean frequency, weighted by what each adds and taken over inverse squares, is 303 cm⁻¹.", "The lowest optical vibration's kinetic energy is 88% W, and the highest one's 97% O.", "The structure's symmetry forbids piezoelectricity."]}, "run_times": {"this_property": ["PBEsol+U single point (24 atoms, 36 k-points, spin-polarised): 15 s on 4 vCPUs (Intel Xeon).", "PBEsol+U single point (24 atoms, 150 k-points, spin-polarised): 20 s on 16 vCPUs (Intel Xeon).", "PBEsol+U relaxation (24 atoms, 36 k-points, spin-polarised, 6 steps): 61 s on 16 vCPUs (Intel Xeon).", "PBEsol+U single point with band energies, 2 runs (24 atoms, 150 k-points, spin-polarised): 34 s (bands at 93 k-points) and 53 s (bands at 55 k-points) on 16 vCPUs (Intel Xeon).", "PBEsol+U DFPT Γ-point phonons, permittivity and Born charges with their ground state (24 atoms, 36 k-points, 144-point k-mesh for the field's response in a reduced basis, spin-polarised): 35 min on 16 vCPUs (AMD EPYC).", "Together these used 10 vCPU-hours."]}}